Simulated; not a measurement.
{"formula": "AlGePo", "space_group": "R-3m", "property": "relaxed structure and formation energy", "method": {"name": "r²SCAN+rVV10", "program": "our DFT code", "known_error": "On layered crystals in our tests, it missed measured formation enthalpies by 0.08 eV per atom and volumes by 1.9% on average."}, "notes": ["A learned potential took the relaxation's first steps, and DFT finished it. No distortion of lower symmetry was looked for, except any that an order of spins or orbitals brings, so the crystal may be unstable against one.", "The hull is built from a list of measured and predicted phases of these elements, in the same method. Most of those were relaxed by a learned potential and then loosely by DFT, which in a few left the potential's cell as it was.", "Without spin–orbit coupling, which lowers free atoms of Tl, Pb, Bi and Po, the cohesive energy is too high.", "The density takes Po's mass number as 209.", "Our list of phases has no other structure of this formula, so none was compared.", "Nearly all the compounds of Po from which the hull is built are copies of like elements' compounds, so a missing competing phase is likelier than usual.", "Polonium has no stable isotope, so this crystal is radioactive.", "Without spin–orbit coupling, the gap in r²SCAN+rVV10 of a compound of Pb, Bi or Po can be far wider than the real one, as it is in PbTe and Bi₂Te₃.", "With spin–orbit coupling a gap in r²SCAN+rVV10 is usually too narrow, so it needn't be nearer the real one than the gap without."], "caution": "Some of these results are doubtful; see the notes after them.", "values": {"formation_energy_eV_per_atom": -0.167, "energy_above_hull_meV_per_atom": 0, "cohesive_energy_eV_per_atom": 3.58, "band_gap_eV": 0.28, "gap_is_direct": true, "least_direct_gap_eV": 0.28, "density_g_per_cm3": 5.77, "volume_Å3_per_atom": 29.58, "magnetic_order": "none", "formation_energy_with_spin_orbit_eV_per_atom": -0.096, "band_gap_with_spin_orbit_eV": 0.0, "states_at_fermi_level_with_spin_orbit_per_eV_per_atom": 0.001, "dimensions_of_bonding": 2, "is_polar": false, "nearest_neighbours_Å": {"Al–Ge": 2.45, "Al–Po": 2.75}, "neighbours": {"Al": "1 Ge at 2.45 Å and 3 Po at 2.75 Å", "Ge": "1 Al at 2.45 Å and 3 Ge at 2.51 Å", "Po": "3 Al at 2.75 Å"}, "lowest_mixture_of_other_formulas": [{"formula": "Al2Po3", "space_group": "P2_1/c", "share_of_atoms": 0.556, "formation_energy_eV_per_atom": -0.274, "structure_is_by_analogy": true}, {"formula": "Ge", "share_of_atoms": 0.333}, {"formula": "Al", "share_of_atoms": 0.111}], "energy_above_that_mixture_meV_per_atom": -15}, "structure": {"cell": {"a": 4.13, "c": 36.043}, "sites": [["Al", "6c", 0, 0, 0.2458], ["Ge", "6c", 0, 0, 0.1777], ["Po", "6c", 0, 0, 0.3831]], "relaxed_in": "r²SCAN+rVV10", "before_relaxation": {"source": "a calculated one, made by putting other elements into a structure from the Materials Project or the Crystallography Open Database, with its cell estimated from like compounds, by learned potentials and a fit to DFT's volumes", "space_group": "R-3m", "cell": {"a": 4.141, "c": 36.606}, "sites": [["Al", "6c", 0, 0, 0.2445], ["Ge", "6c", 0, 0, 0.1777], ["Po", "6c", 0, 0, 0.3859]]}}, "notes_on_the_results": {"notes": ["The values with spin–orbit coupling rest on a further run, with no atom moved. All the others leave it out. In our tests on six compounds, our DFT code and VASP differed by 0.01 eV per atom on average in the coupling's effect on the formation energy. The states at the Fermi level that it has with the coupling are averaged over about 0.1 eV, and the mesh of k-points doesn't resolve so few.", "With a gap as narrow as this crystal's, r²SCAN+rVV10 can put the wrong valley lowest, as it does in Ge.", "The strongest bonds, judged by their lengths, form layers, and the shortest contact between those is Po–Po at 4.31 Å.", "The formation energy is relative to fcc Al, diamond Ge and simple cubic Po.", "The relaxed crystal is itself among the listed phases, one built by analogy with a form of GaGeTe.", "No moments survive from a start with parallel spins.", "The band gap is direct, at the zone-boundary point k = (0, 0, 1.5). Here k is in the reciprocal axes of the conventional cell.", "With spin–orbit coupling any gap is at most 0.05 eV."]}, "run_times": {"relaxation_and_ground_state": ["Our DFT code, r²SCAN+rVV10 single point, 4 runs (6 atoms): from 7 s (100 k-points, light settings) to 30 s (64 k-points, spin-polarised) on 4 vCPUs, summing to 74 s.", "Our DFT code, r²SCAN+rVV10 relaxation, 2 runs (6 atoms): 2.2 min (256 k-points, 10 steps) and 2.9 min (98 k-points, 16 steps) on 4 vCPUs (Intel Xeon 6975P-C).", "Our DFT code, r²SCAN+rVV10 single point with band energies, 2 runs (6 atoms, 128 k-points): 11 s (bands at 3 k-points) and 24 s (bands at 89 k-points) on 4 vCPUs.", "Our DFT code, r²SCAN+rVV10+SOC single point with band energies (6 atoms, 100 k-points, bands at 9 k-points): 44 s on 4 vCPUs (Intel Xeon 6975P-C).", "Our DFT code, r²SCAN+rVV10+SOC single point with density of states (6 atoms, 98 k-points, 784-point k-mesh for the density of states): 41 s on 16 vCPUs (AMD EPYC).", "Together these used 41 vCPU-minutes."]}}